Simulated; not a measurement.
{"material": "amorphous Si₀.₉Mg₀.₁O₁.₉ on 4H-SiC", "family": "amorphous insulators on GaN and silicon carbide", "design": {"channel": "4H-SiC", "host": "Si", "guest": "Mg", "share": 0.1, "nitrogen": 0}, "what": "one periodic stack of amorphous Si₀.₉Mg₀.₁O₁.₉ and 4H-SiC(0001), with two interfaces", "formula": "Mg4C120H24O84Si154", "method": "Quenched from the melt with the learned potential PET-MAD, and partly relaxed in r²SCAN with the channel's inner planes held. The barriers use this stack's line-up, HSE06 edges for the channel, and dielectric-dependent PBE0 edges for the vibrating glass. The channel is two mirrored halves, whose backs are capped with hydrogen and face each other across a gap.", "check_against_measurements": {"summary": "Barriers for holes were compared with 18 photoemission values from three groups, mostly of simple oxides on GaN. A change of insulator within one group's values was 0.63 eV off, against 1.03 eV for predicting no change, but among the metal oxides alone it was hardly better than predicting no change. Barriers for electrons failed the same check (1.6 eV off, no better than no change), and oxynitrides, the interface's own dipole and the other properties are unchecked.", "properties": {"barrier for holes": {"bar": "missed, with an error in a change of 0.63 eV, where 0.5 was allowed and predicting no change gives 1.03", "least_change_taken_as_resolved": "0.65 eV"}}, "failed": {"barrier for electrons": "an error in a change of 1.63 eV, against a bar of 0.50 and 1.60 for predicting no change"}}, "known_limit": "Against 12 measured cases on GaN and SiC, ten of this method's conduction edges were within about 0.8 eV, as often high as low. MgO's was about 3 eV too low, and that of an oxide of Al and Ti 1.5 eV too high. So a change in the barrier for electrons between insulators was no better than predicting none.", "caveats": ["By our own rule, a cell is partly crystallised if its cations' strongest Bragg peak is over half a perfect crystal's. Glassy ones have 0.15 to 0.4 of it, and some lie between.", "The hybrid's gaps of these glasses can miss those of real films by about 2 eV either way. Silica's is 9.9 eV against a measured 8.9 (Afanas'ev and Stesmans, 2000), and MgO's barriers on GaN are 2.3 eV for holes and 0.1 for electrons, against a measured 1.2 and 2.8 (Supardan and colleagues, 2019)."], "against_photoemission": "This very pair wasn't compared. In the check's SiO₂ on 4H-SiC, the insulator's conduction edge over the channel's valence edge is 0.13 eV above one group's measured value, and the barrier for holes is 0.88 eV above one group's measured value. This design may miss by another amount.", "quench_ps": 13.8, "partly_crystallised": false, "strongest_bragg_peak_of_the_cations": 0.325, "barriers_ev": {"electrons": 3.828, "holes": 1.901}, "r2scan_gap_at_one_k_point_ev": 1.129, "largest_force_left_ev_angstrom": 0.069, "structure_from_learned_potential": {"lattice_angstrom": [[9.228, 5.328, 0.0], [-9.228, 5.328, 0.0], [0.0, 0.0, 46.089]], "sites_fractional": [["Si", 0.9955, 0.5021, 0.5928], ["Si", 0.1686, 0.8411, 0.5962], ["Si", 0.9951, 0.0009, 0.5955], ["Si", 0.1593, 0.3366, 0.5942], ["Si", 0.3306, 0.6629, 0.5947], ["Si", 0.3333, 0.1663, 0.5944], ["Si", 0.4984, 0.4963, 0.5957], ["Si", 0.666, 0.8328, 0.5961], ["Si", 0.4997, 0.997, 0.5935], ["Si", 0.6655, 0.3326, 0.593], ["Si", 0.8301, 0.6661, 0.592], ["Si", 0.8316, 0.1694, 0.596], ["C", 0.1658, 0.6704, 0.5822], ["C", 0.3334, 0.0007, 0.5806], ["C", 0.1643, 0.1684, 0.5824], ["C", 0.3325, 0.4976, 0.5814], ["C", 0.4978, 0.8293, 0.5813], ["C", 0.4984, 0.3324, 0.5811], ["C", 0.6626, 0.6645, 0.5811], ["C", 0.8309, 0.0024, 0.5817], ["C", 0.6655, 0.166, 0.581], ["C", 0.8303, 0.5003, 0.5789], ["C", 0.9993, 0.8353, 0.5817], ["C", 0.9944, 0.3345, 0.5802], ["Si", 0.1668, 0.668, 0.5403], ["Si", 0.3332, 0.9998, 0.5398], ["Si", 0.166, 0.167, 0.5405], ["Si", 0.3337, 0.4996, 0.5401], ["Si", 0.4996, 0.8322, 0.5402], ["Si", 0.4996, 0.3333, 0.5399], ["Si", 0.6653, 0.666, 0.54], ["Si", 0.8329, 0.0007, 0.5405], ["Si", 0.6669, 0.1665, 0.5399], ["Si", 0.8328, 0.4998, 0.5388], ["Si", 0.0003, 0.834, 0.5401], ["Si", 0.9986, 0.333, 0.5396], ["C", 0.1667, 0.5, 0.5264], ["C", 0.3333, 0.8333, 0.5264], ["C", 0.1667, 1.0, 0.5264], ["C", 0.3333, 0.3333, 0.5264], ["C", 0.5, 0.6667, 0.5264], ["C", 0.5, 0.1667, 0.5264], ["C", 0.6667, 0.5, 0.5264], ["C", 0.8333, 0.8333, 0.5264], ["C", 0.6667, 1.0, 0.5264], ["C", 0.8333, 0.3333, 0.5264], ["C", 0.0, 0.6667, 0.5264], ["C", 0.0, 0.1667, 0.5264], ["Si", 0.1667, 0.5, 0.4853], ["Si", 0.3333, 0.8333, 0.4853], ["Si", 0.1667, 1.0, 0.4853], ["Si", 0.3333, 0.3333, 0.4853], ["Si", 0.5, 0.6667, 0.4853], ["Si", 0.5, 0.1667, 0.4853], ["Si", 0.6667, 0.5, 0.4853], ["Si", 0.8333, 0.8333, 0.4853], ["Si", 0.6667, 1.0, 0.4853], ["Si", 0.8333, 0.3333, 0.4853], ["Si", 0.0, 0.6667, 0.4853], ["Si", 0.0, 0.1667, 0.4853], ["C", 0.1667, 0.6667, 0.4716], ["C", 0.3333, 0.0, 0.4716], ["C", 0.1667, 0.1667, 0.4716], ["C", 0.3333, 0.5, 0.4716], ["C", 0.5, 0.8333, 0.4716], ["C", 0.5, 0.3333, 0.4716], ["C", 0.6667, 0.6667, 0.4716], ["C", 0.8333, 0.0, 0.4716], ["C", 0.6667, 0.1667, 0.4716], ["C", 0.8333, 0.5, 0.4716], ["C", 0.0, 0.8333, 0.4716], ["C", 0.0, 0.3333, 0.4716], ["Si", 0.1667, 0.6667, 0.4307], ["Si", 0.3333, 0.0, 0.4307], ["Si", 0.1667, 0.1667, 0.4307], ["Si", 0.3333, 0.5, 0.4307], ["Si", 0.5, 0.8333, 0.4307], ["Si", 0.5, 0.3333, 0.4307], ["Si", 0.6667, 0.6667, 0.4307], ["Si", 0.8333, 0.0, 0.4307], ["Si", 0.6667, 0.1667, 0.4307], ["Si", 0.8333, 0.5, 0.4307], ["Si", 0.0, 0.8333, 0.4307], ["Si", 0.0, 0.3333, 0.4307], ["C", 1.0, 0.5, 0.4172], ["C", 0.1667, 0.8333, 0.4172], ["C", 0.0, 0.0, 0.4172], ["C", 0.1667, 0.3333, 0.4172], ["C", 0.3333, 0.6667, 0.4172], ["C", 0.3333, 0.1667, 0.4172], ["C", 0.5, 0.5, 0.4172], ["C", 0.6667, 0.8333, 0.4172], ["C", 0.5, 1.0, 0.4172], ["C", 0.6667, 0.3333, 0.4172], ["C", 0.8333, 0.6667, 0.4172], ["C", 0.8333, 0.1667, 0.4172], ["Si", 1.0, 0.5, 0.3761], ["Si", 0.1667, 0.8333, 0.3761], ["Si", 0.0, 0.0, 0.3761], ["Si", 0.1667, 0.3333, 0.3761], ["Si", 0.3333, 0.6667, 0.3761], ["Si", 0.3333, 0.1667, 0.3761], ["Si", 0.5, 0.5, 0.3761], ["Si", 0.6667, 0.8333, 0.3761], ["Si", 0.5, 1.0, 0.3761], ["Si", 0.6667, 0.3333, 0.3761], ["Si", 0.8333, 0.6667, 0.3761], ["Si", 0.8333, 0.1667, 0.3761], ["C", 0.1667, 0.6667, 0.3624], ["C", 0.3333, 0.0, 0.3624], ["C", 0.1667, 0.1667, 0.3624], ["C", 0.3333, 0.5, 0.3624], ["C", 0.5, 0.8333, 0.3624], ["C", 0.5, 0.3333, 0.3624], ["C", 0.6667, 0.6667, 0.3624], ["C", 0.8333, 0.0, 0.3624], ["C", 0.6667, 0.1667, 0.3624], ["C", 0.8333, 0.5, 0.3624], ["C", 0.0, 0.8333, 0.3624], ["C", 0.0, 0.3333, 0.3624], ["H", 0.1667, 0.6667, 0.3392], ["H", 0.3333, 0.0, 0.3392], ["H", 0.1667, 0.1667, 0.3392], ["H", 0.3333, 0.5, 0.3392], ["H", 0.5, 0.8333, 0.3392], ["H", 0.5, 0.3333, 0.3392], ["H", 0.6667, 0.6667, 0.3392], ["H", 0.8333, 0.0, 0.3392], ["H", 0.6667, 0.1667, 0.3392], ["H", 0.8333, 0.5, 0.3392], ["H", 0.0, 0.8333, 0.3392], ["H", 0.0, 0.3333, 0.3392], ["Si", 0.0036, 0.5054, 0.007], ["Si", 0.1603, 0.8363, 0.996], ["Si", 0.0028, 0.0158, 0.0006], ["Si", 0.1748, 0.3408, 0.0005], ["Si", 0.3373, 0.6678, 0.0004], ["Si", 0.3372, 0.1738, 0.0015], ["Si", 0.5021, 0.505, 0.002], ["Si", 0.6719, 0.8352, 0.9986], ["Si", 0.4974, 0.9949, 0.998], ["Si", 0.6726, 0.3378, 0.9993], ["Si", 0.8327, 0.6752, 0.9981], ["Si", 0.8299, 0.1695, 0.9997], ["C", 0.1704, 0.6733, 0.0125], ["C", 0.3321, 0.9998, 0.0115], ["C", 0.1712, 0.1742, 0.0149], ["C", 0.3351, 0.5037, 0.0158], ["C", 0.5034, 0.8344, 0.0128], ["C", 0.5074, 0.3389, 0.0138], ["C", 0.6692, 0.6705, 0.0142], ["C", 0.8319, 0.0052, 0.0137], ["C", 0.663, 0.1668, 0.0128], ["C", 0.8368, 0.5078, 0.0128], ["C", 0.999, 0.8414, 0.012], ["C", 0.0016, 0.3356, 0.0128], ["Si", 0.1678, 0.6686, 0.0549], ["Si", 0.3329, 0.9995, 0.0536], ["Si", 0.1676, 0.1679, 0.0552], ["Si", 0.3339, 0.5006, 0.0556], ["Si", 0.5013, 0.8336, 0.0542], ["Si", 0.5016, 0.3341, 0.0548], ["Si", 0.6674, 0.668, 0.0548], ["Si", 0.8323, 0.0003, 0.0546], ["Si", 0.6648, 0.1656, 0.0542], ["Si", 0.8333, 0.5017, 0.055], ["Si", 0.9998, 0.8353, 0.0537], ["Si", 0.0003, 0.333, 0.0551], ["C", 0.1667, 0.5, 0.0682], ["C", 0.3333, 0.8333, 0.0682], ["C", 0.1667, 1.0, 0.0682], ["C", 0.3333, 0.3333, 0.0682], ["C", 0.5, 0.6667, 0.0682], ["C", 0.5, 0.1667, 0.0682], ["C", 0.6667, 0.5, 0.0682], ["C", 0.8333, 0.8333, 0.0682], ["C", 0.6667, 1.0, 0.0682], ["C", 0.8333, 0.3333, 0.0682], ["C", 0.0, 0.6667, 0.0682], ["C", 0.0, 0.1667, 0.0682], ["Si", 0.1667, 0.5, 0.1093], ["Si", 0.3333, 0.8333, 0.1093], ["Si", 0.1667, 1.0, 0.1093], ["Si", 0.3333, 0.3333, 0.1093], ["Si", 0.5, 0.6667, 0.1093], ["Si", 0.5, 0.1667, 0.1093], ["Si", 0.6667, 0.5, 0.1093], ["Si", 0.8333, 0.8333, 0.1093], ["Si", 0.6667, 1.0, 0.1093], ["Si", 0.8333, 0.3333, 0.1093], ["Si", 0.0, 0.6667, 0.1093], ["Si", 0.0, 0.1667, 0.1093], ["C", 0.1667, 0.6667, 0.1229], ["C", 0.3333, 0.0, 0.1229], ["C", 0.1667, 0.1667, 0.1229], ["C", 0.3333, 0.5, 0.1229], ["C", 0.5, 0.8333, 0.1229], ["C", 0.5, 0.3333, 0.1229], ["C", 0.6667, 0.6667, 0.1229], ["C", 0.8333, 0.0, 0.1229], ["C", 0.6667, 0.1667, 0.1229], ["C", 0.8333, 0.5, 0.1229], ["C", 0.0, 0.8333, 0.1229], ["C", 0.0, 0.3333, 0.1229], ["Si", 0.1667, 0.6667, 0.1639], ["Si", 0.3333, 0.0, 0.1639], ["Si", 0.1667, 0.1667, 0.1639], ["Si", 0.3333, 0.5, 0.1639], ["Si", 0.5, 0.8333, 0.1639], ["Si", 0.5, 0.3333, 0.1639], ["Si", 0.6667, 0.6667, 0.1639], ["Si", 0.8333, 0.0, 0.1639], ["Si", 0.6667, 0.1667, 0.1639], ["Si", 0.8333, 0.5, 0.1639], ["Si", 0.0, 0.8333, 0.1639], ["Si", 0.0, 0.3333, 0.1639], ["C", 1.0, 0.5, 0.1774], ["C", 0.1667, 0.8333, 0.1774], ["C", 0.0, 0.0, 0.1774], ["C", 0.1667, 0.3333, 0.1774], ["C", 0.3333, 0.6667, 0.1774], ["C", 0.3333, 0.1667, 0.1774], ["C", 0.5, 0.5, 0.1774], ["C", 0.6667, 0.8333, 0.1774], ["C", 0.5, 1.0, 0.1774], ["C", 0.6667, 0.3333, 0.1774], ["C", 0.8333, 0.6667, 0.1774], ["C", 0.8333, 0.1667, 0.1774], ["Si", 1.0, 0.5, 0.2185], ["Si", 0.1667, 0.8333, 0.2185], ["Si", 0.0, 0.0, 0.2185], ["Si", 0.1667, 0.3333, 0.2185], ["Si", 0.3333, 0.6667, 0.2185], ["Si", 0.3333, 0.1667, 0.2185], ["Si", 0.5, 0.5, 0.2185], ["Si", 0.6667, 0.8333, 0.2185], ["Si", 0.5, 1.0, 0.2185], ["Si", 0.6667, 0.3333, 0.2185], ["Si", 0.8333, 0.6667, 0.2185], ["Si", 0.8333, 0.1667, 0.2185], ["C", 0.1667, 0.6667, 0.2322], ["C", 0.3333, 0.0, 0.2322], ["C", 0.1667, 0.1667, 0.2322], ["C", 0.3333, 0.5, 0.2322], ["C", 0.5, 0.8333, 0.2322], ["C", 0.5, 0.3333, 0.2322], ["C", 0.6667, 0.6667, 0.2322], ["C", 0.8333, 0.0, 0.2322], ["C", 0.6667, 0.1667, 0.2322], ["C", 0.8333, 0.5, 0.2322], ["C", 0.0, 0.8333, 0.2322], ["C", 0.0, 0.3333, 0.2322], ["H", 0.1667, 0.6667, 0.2554], ["H", 0.3333, 0.0, 0.2554], ["H", 0.1667, 0.1667, 0.2554], ["H", 0.3333, 0.5, 0.2554], ["H", 0.5, 0.8333, 0.2554], ["H", 0.5, 0.3333, 0.2554], ["H", 0.6667, 0.6667, 0.2554], ["H", 0.8333, 0.0, 0.2554], ["H", 0.6667, 0.1667, 0.2554], ["H", 0.8333, 0.5, 0.2554], ["H", 0.0, 0.8333, 0.2554], ["H", 0.0, 0.3333, 0.2554], ["Si", 0.3472, 0.5101, 0.9523], ["Si", 0.0173, 0.0498, 0.7633], ["O", 0.4904, 0.4382, 0.7416], ["O", 0.4619, 0.3413, 0.6863], ["Si", 0.7605, 0.7602, 0.94], ["Si", 0.1874, 0.6042, 0.7086], ["O", 0.4175, 0.6088, 0.8667], ["O", 0.6487, 0.8235, 0.715], ["O", 0.4564, 0.9322, 0.8976], ["Si", 0.4933, 0.3153, 0.7201], ["O", 0.4559, 0.3057, 0.9164], ["Si", 0.48, 0.0397, 0.8692], ["O", 0.6505, 0.146, 0.8669], ["O", 0.899, 0.3703, 0.9206], ["O", 0.7202, 0.7739, 0.8242], ["O", 0.163, 0.738, 0.7111], ["O", 0.9832, 0.7514, 0.8274], ["O", 0.3379, 0.6492, 0.9653], ["Si", 0.4531, 0.4586, 0.6661], ["O", 0.8266, 0.1886, 0.9647], ["Mg", 0.6081, 0.6332, 0.8729], ["O", 0.0006, 0.6921, 0.7695], ["O", 0.168, 0.1093, 0.9219], ["O", 0.9782, 0.3254, 0.7781], ["O", 0.748, 0.6018, 0.7855], ["O", 0.8667, 0.3165, 0.6857], ["O", 0.2127, 0.9962, 0.8309], ["O", 0.4647, 0.8118, 0.6734], ["O", 0.9909, 0.523, 0.8118], ["Si", 0.4828, 0.0099, 0.9291], ["O", 0.1343, 0.3564, 0.6287], ["O", 0.8229, 0.6439, 0.6282], ["O", 0.1825, 0.875, 0.6317], ["O", 0.1463, 0.0116, 0.7653], ["O", 0.412, 0.145, 0.8728], ["Si", 0.3323, 0.1729, 0.9332], ["O", 0.6328, 0.1584, 0.9247], ["O", 0.0962, 0.458, 0.7285], ["O", 0.0966, 0.8485, 0.8813], ["O", 0.671, 0.6845, 0.9126], ["Si", 0.0077, 0.0687, 0.9324], ["O", 0.9038, 0.9508, 0.7385], ["O", 0.9357, 0.1092, 0.6764], ["Si", 0.3166, 0.9455, 0.8154], ["O", 0.2957, 0.4347, 0.67], ["O", 0.3014, 0.3247, 0.8756], ["Si", 0.8789, 0.3798, 0.7941], ["O", 0.386, 0.0139, 0.673], ["O", 0.356, 0.6393, 0.715], ["O", 0.0083, 0.0727, 0.9676], ["O", 0.9191, 0.2721, 0.8656], ["Si", 0.3066, 0.4763, 0.8852], ["Si", 0.0479, 0.6892, 0.8031], ["Mg", 0.7382, 0.731, 0.6559], ["O", 0.1365, 0.8178, 0.9621], ["O", 0.3838, 0.162, 0.735], ["Mg", 0.9858, 0.7441, 0.7089], ["O", 0.2696, 0.4593, 0.7674], ["O", 0.5035, 0.4826, 0.6319], ["O", 0.3385, 0.0245, 0.93], ["O", 0.3644, 0.5086, 0.919], ["Si", 0.8292, 0.1707, 0.667], ["O", 0.4879, 0.5117, 0.9671], ["O", 0.3928, 0.049, 0.7872], ["Si", 0.8355, 0.576, 0.7582], ["O", 0.835, 0.1845, 0.6315], ["O", 0.7707, 0.0306, 0.8352], ["Si", 0.9968, 0.0031, 0.6662], ["O", 0.675, 0.8274, 0.6304], ["O", 0.9082, 0.8416, 0.6797], ["O", 0.9337, 0.0128, 0.7942], ["O", 0.8076, 0.5166, 0.6746], ["O", 0.6867, 0.353, 0.6286], ["O", 0.1419, 0.4423, 0.8919], ["Si", 0.2683, 0.023, 0.6525], ["Si", 0.8266, 0.4993, 0.6406], ["O", 0.8135, 0.6735, 0.963], ["Si", 0.3195, 0.1212, 0.7679], ["Si", 0.6568, 0.6748, 0.7951], ["Si", 0.1065, 0.3669, 0.7552], ["O", 0.3422, 0.2019, 0.9673], ["O", 0.1984, 0.368, 0.9654], ["Si", 0.8519, 0.9469, 0.8251], ["O", 0.1649, 0.0533, 0.6737], ["O", 0.5066, 0.9906, 0.6283], ["Si", 0.7487, 0.8054, 0.7391], ["O", 0.7934, 0.6801, 0.7336], ["O", 0.9737, 0.5078, 0.6284], ["O", 0.5865, 0.4441, 0.8668], ["O", 0.2226, 0.7809, 0.8039], ["O", 0.4948, 0.9663, 0.9628], ["O", 0.1387, 0.5444, 0.6747], ["O", 0.6935, 0.8331, 0.9634], ["Si", 0.5026, 0.7255, 0.697], ["O", 0.428, 0.9492, 0.8394], ["O", 0.9635, 0.961, 0.8502], ["Si", 0.7697, 0.2719, 0.9429], ["Si", 0.4011, 0.4289, 0.7725], ["Si", 0.7798, 0.1788, 0.8455], ["Si", 0.8028, 0.4092, 0.7016], ["Si", 0.2122, 0.496, 0.6505], ["O", 0.6435, 0.3141, 0.7151], ["Si", 0.5054, 0.9706, 0.6629], ["O", 0.8926, 0.5328, 0.7251], ["O", 0.3464, 0.2674, 0.7843], ["O", 0.5585, 0.6222, 0.6798], ["Si", 0.9818, 0.3136, 0.8979], ["O", 0.4923, 0.5453, 0.7974], ["O", 0.9192, 0.8941, 0.9273], ["Mg", 0.114, 0.8676, 0.9217], ["O", 0.7077, 0.352, 0.9643], ["O", 0.3403, 0.1598, 0.6298], ["O", 0.3127, 0.6362, 0.6299], ["O", 0.7862, 0.4093, 0.7703], ["Si", 0.4482, 0.3115, 0.8799], ["O", 0.086, 0.2082, 0.7486], ["O", 0.665, 0.7838, 0.7694], ["O", 0.7734, 0.2604, 0.8169], ["Si", 0.0679, 0.8882, 0.85], ["O", 0.99, 0.9979, 0.6307], ["O", 0.9616, 0.1677, 0.9147], ["O", 0.6628, 0.0707, 0.6763]]}, "structure_after_r2scan": {"lattice_angstrom": [[9.228, 5.328, 0.0], [-9.228, 5.328, 0.0], [0.0, 0.0, 46.089]], "sites_fractional": [["Si", 0.9957, 0.4992, 0.5929], ["Si", 0.1686, 0.8376, 0.5959], ["Si", 0.9951, 0.9972, 0.5955], ["Si", 0.1593, 0.3332, 0.5941], ["Si", 0.33, 0.6594, 0.595], ["Si", 0.3335, 0.1628, 0.5946], ["Si", 0.4978, 0.4928, 0.5958], ["Si", 0.6656, 0.8297, 0.5961], ["Si", 0.4992, 0.9931, 0.5938], ["Si", 0.6653, 0.3297, 0.5932], ["Si", 0.83, 0.6627, 0.5923], ["Si", 0.8316, 0.1657, 0.5959], ["C", 0.1658, 0.6675, 0.5821], ["C", 0.3338, 0.998, 0.5806], ["C", 0.1646, 0.1653, 0.5826], ["C", 0.3324, 0.495, 0.5813], ["C", 0.4972, 0.8262, 0.5813], ["C", 0.4982, 0.3295, 0.5812], ["C", 0.6626, 0.6616, 0.5813], ["C", 0.8312, 0.9993, 0.5817], ["C", 0.6649, 0.1629, 0.5813], ["C", 0.8303, 0.4976, 0.579], ["C", 0.9988, 0.832, 0.5817], ["C", 0.9944, 0.3317, 0.5802], ["Si", 0.1669, 0.6676, 0.5404], ["Si", 0.3333, 0.9993, 0.54], ["Si", 0.1661, 0.1665, 0.5406], ["Si", 0.3338, 0.4992, 0.5402], ["Si", 0.4994, 0.8315, 0.5403], ["Si", 0.4995, 0.3327, 0.54], ["Si", 0.6652, 0.6655, 0.5402], ["Si", 0.8329, 0.0001, 0.5406], ["Si", 0.6666, 0.1659, 0.5401], ["Si", 0.8327, 0.4994, 0.539], ["Si", 0.0, 0.8333, 0.5403], ["Si", 0.9984, 0.3325, 0.5397], ["C", 0.1667, 0.5, 0.5264], ["C", 0.3333, 0.8333, 0.5264], ["C", 0.1667, 1.0, 0.5264], ["C", 0.3333, 0.3333, 0.5264], ["C", 0.5, 0.6667, 0.5264], ["C", 0.5, 0.1667, 0.5264], ["C", 0.6667, 0.5, 0.5264], ["C", 0.8333, 0.8333, 0.5264], ["C", 0.6667, 1.0, 0.5264], ["C", 0.8333, 0.3333, 0.5264], ["C", 0.0, 0.6667, 0.5264], ["C", 0.0, 0.1667, 0.5264], ["Si", 0.1667, 0.5, 0.4853], ["Si", 0.3333, 0.8333, 0.4853], ["Si", 0.1667, 1.0, 0.4853], ["Si", 0.3333, 0.3333, 0.4853], ["Si", 0.5, 0.6667, 0.4853], ["Si", 0.5, 0.1667, 0.4853], ["Si", 0.6667, 0.5, 0.4853], ["Si", 0.8333, 0.8333, 0.4853], ["Si", 0.6667, 1.0, 0.4853], ["Si", 0.8333, 0.3333, 0.4853], ["Si", 0.0, 0.6667, 0.4853], ["Si", 0.0, 0.1667, 0.4853], ["C", 0.1667, 0.6667, 0.4716], ["C", 0.3333, 0.0, 0.4716], ["C", 0.1667, 0.1667, 0.4716], ["C", 0.3333, 0.5, 0.4716], ["C", 0.5, 0.8333, 0.4716], ["C", 0.5, 0.3333, 0.4716], ["C", 0.6667, 0.6667, 0.4716], ["C", 0.8333, 0.0, 0.4716], ["C", 0.6667, 0.1667, 0.4716], ["C", 0.8333, 0.5, 0.4716], ["C", 0.0, 0.8333, 0.4716], ["C", 0.0, 0.3333, 0.4716], ["Si", 0.1667, 0.6667, 0.4307], ["Si", 0.3333, 0.0, 0.4307], ["Si", 0.1667, 0.1667, 0.4307], ["Si", 0.3333, 0.5, 0.4307], ["Si", 0.5, 0.8333, 0.4307], ["Si", 0.5, 0.3333, 0.4307], ["Si", 0.6667, 0.6667, 0.4307], ["Si", 0.8333, 0.0, 0.4307], ["Si", 0.6667, 0.1667, 0.4307], ["Si", 0.8333, 0.5, 0.4307], ["Si", 0.0, 0.8333, 0.4307], ["Si", 0.0, 0.3333, 0.4307], ["C", 1.0, 0.5, 0.4172], ["C", 0.1667, 0.8333, 0.4172], ["C", 0.0, 0.0, 0.4172], ["C", 0.1667, 0.3333, 0.4172], ["C", 0.3333, 0.6667, 0.4172], ["C", 0.3333, 0.1667, 0.4172], ["C", 0.5, 0.5, 0.4172], ["C", 0.6667, 0.8333, 0.4172], ["C", 0.5, 1.0, 0.4172], ["C", 0.6667, 0.3333, 0.4172], ["C", 0.8333, 0.6667, 0.4172], ["C", 0.8333, 0.1667, 0.4172], ["Si", 1.0, 0.5, 0.3761], ["Si", 0.1667, 0.8333, 0.3761], ["Si", 0.0, 0.0, 0.3761], ["Si", 0.1667, 0.3333, 0.3761], ["Si", 0.3333, 0.6667, 0.3761], ["Si", 0.3333, 0.1667, 0.3761], ["Si", 0.5, 0.5, 0.3761], ["Si", 0.6667, 0.8333, 0.3761], ["Si", 0.5, 1.0, 0.3761], ["Si", 0.6667, 0.3333, 0.3761], ["Si", 0.8333, 0.6667, 0.3761], ["Si", 0.8333, 0.1667, 0.3761], ["C", 0.1667, 0.6667, 0.3624], ["C", 0.3333, 0.0, 0.3624], ["C", 0.1667, 0.1667, 0.3624], ["C", 0.3333, 0.5, 0.3624], ["C", 0.5, 0.8333, 0.3624], ["C", 0.5, 0.3333, 0.3624], ["C", 0.6667, 0.6667, 0.3624], ["C", 0.8333, 0.0, 0.3624], ["C", 0.6667, 0.1667, 0.3624], ["C", 0.8333, 0.5, 0.3624], ["C", 0.0, 0.8333, 0.3624], ["C", 0.0, 0.3333, 0.3624], ["H", 0.1667, 0.6667, 0.3392], ["H", 0.3333, 0.0, 0.3392], ["H", 0.1667, 0.1667, 0.3392], ["H", 0.3333, 0.5, 0.3392], ["H", 0.5, 0.8333, 0.3392], ["H", 0.5, 0.3333, 0.3392], ["H", 0.6667, 0.6667, 0.3392], ["H", 0.8333, 0.0, 0.3392], ["H", 0.6667, 0.1667, 0.3392], ["H", 0.8333, 0.5, 0.3392], ["H", 0.0, 0.8333, 0.3392], ["H", 0.0, 0.3333, 0.3392], ["Si", 0.0036, 0.5037, 0.0067], ["Si", 0.1604, 0.8336, 0.9964], ["Si", 0.003, 0.0123, 0.0003], ["Si", 0.174, 0.3381, 0.0005], ["Si", 0.3371, 0.6655, 0.0001], ["Si", 0.3371, 0.1712, 0.001], ["Si", 0.5018, 0.5027, 0.0017], ["Si", 0.6721, 0.8328, 0.9984], ["Si", 0.4978, 0.9927, 0.998], ["Si", 0.6737, 0.3355, 0.9989], ["Si", 0.8325, 0.6725, 0.9983], ["Si", 0.8303, 0.167, 0.9995], ["C", 0.1706, 0.671, 0.0127], ["C", 0.3328, 0.9986, 0.0116], ["C", 0.1712, 0.1717, 0.0147], ["C", 0.335, 0.5017, 0.0157], ["C", 0.5034, 0.8322, 0.0127], ["C", 0.5075, 0.3368, 0.0133], ["C", 0.6687, 0.6681, 0.0142], ["C", 0.8326, 0.0031, 0.0135], ["C", 0.6635, 0.1647, 0.0128], ["C", 0.8366, 0.5056, 0.013], ["C", 0.9991, 0.839, 0.0122], ["C", 0.0013, 0.3338, 0.0129], ["Si", 0.1678, 0.6681, 0.0548], ["Si", 0.3329, 0.9994, 0.0535], ["Si", 0.1677, 0.1676, 0.0549], ["Si", 0.3339, 0.5002, 0.0553], ["Si", 0.5013, 0.8329, 0.054], ["Si", 0.5018, 0.3337, 0.0544], ["Si", 0.6672, 0.6676, 0.0545], ["Si", 0.8321, 0.9998, 0.0543], ["Si", 0.6647, 0.1651, 0.054], ["Si", 0.8332, 0.5014, 0.0549], ["Si", 0.9997, 0.8349, 0.0536], ["Si", 0.0003, 0.3328, 0.0551], ["C", 0.1667, 0.5, 0.0682], ["C", 0.3333, 0.8333, 0.0682], ["C", 0.1667, 1.0, 0.0682], ["C", 0.3333, 0.3333, 0.0682], ["C", 0.5, 0.6667, 0.0682], ["C", 0.5, 0.1667, 0.0682], ["C", 0.6667, 0.5, 0.0682], ["C", 0.8333, 0.8333, 0.0682], ["C", 0.6667, 1.0, 0.0682], ["C", 0.8333, 0.3333, 0.0682], ["C", 0.0, 0.6667, 0.0682], ["C", 0.0, 0.1667, 0.0682], ["Si", 0.1667, 0.5, 0.1093], ["Si", 0.3333, 0.8333, 0.1093], ["Si", 0.1667, 1.0, 0.1093], ["Si", 0.3333, 0.3333, 0.1093], ["Si", 0.5, 0.6667, 0.1093], ["Si", 0.5, 0.1667, 0.1093], ["Si", 0.6667, 0.5, 0.1093], ["Si", 0.8333, 0.8333, 0.1093], ["Si", 0.6667, 1.0, 0.1093], ["Si", 0.8333, 0.3333, 0.1093], ["Si", 0.0, 0.6667, 0.1093], ["Si", 0.0, 0.1667, 0.1093], ["C", 0.1667, 0.6667, 0.1229], ["C", 0.3333, 0.0, 0.1229], ["C", 0.1667, 0.1667, 0.1229], ["C", 0.3333, 0.5, 0.1229], ["C", 0.5, 0.8333, 0.1229], ["C", 0.5, 0.3333, 0.1229], ["C", 0.6667, 0.6667, 0.1229], ["C", 0.8333, 0.0, 0.1229], ["C", 0.6667, 0.1667, 0.1229], ["C", 0.8333, 0.5, 0.1229], ["C", 0.0, 0.8333, 0.1229], ["C", 0.0, 0.3333, 0.1229], ["Si", 0.1667, 0.6667, 0.1639], ["Si", 0.3333, 0.0, 0.1639], ["Si", 0.1667, 0.1667, 0.1639], ["Si", 0.3333, 0.5, 0.1639], ["Si", 0.5, 0.8333, 0.1639], ["Si", 0.5, 0.3333, 0.1639], ["Si", 0.6667, 0.6667, 0.1639], ["Si", 0.8333, 0.0, 0.1639], ["Si", 0.6667, 0.1667, 0.1639], ["Si", 0.8333, 0.5, 0.1639], ["Si", 0.0, 0.8333, 0.1639], ["Si", 0.0, 0.3333, 0.1639], ["C", 1.0, 0.5, 0.1774], ["C", 0.1667, 0.8333, 0.1774], ["C", 0.0, 0.0, 0.1774], ["C", 0.1667, 0.3333, 0.1774], ["C", 0.3333, 0.6667, 0.1774], ["C", 0.3333, 0.1667, 0.1774], ["C", 0.5, 0.5, 0.1774], ["C", 0.6667, 0.8333, 0.1774], ["C", 0.5, 1.0, 0.1774], ["C", 0.6667, 0.3333, 0.1774], ["C", 0.8333, 0.6667, 0.1774], ["C", 0.8333, 0.1667, 0.1774], ["Si", 1.0, 0.5, 0.2185], ["Si", 0.1667, 0.8333, 0.2185], ["Si", 0.0, 0.0, 0.2185], ["Si", 0.1667, 0.3333, 0.2185], ["Si", 0.3333, 0.6667, 0.2185], ["Si", 0.3333, 0.1667, 0.2185], ["Si", 0.5, 0.5, 0.2185], ["Si", 0.6667, 0.8333, 0.2185], ["Si", 0.5, 1.0, 0.2185], ["Si", 0.6667, 0.3333, 0.2185], ["Si", 0.8333, 0.6667, 0.2185], ["Si", 0.8333, 0.1667, 0.2185], ["C", 0.1667, 0.6667, 0.2322], ["C", 0.3333, 0.0, 0.2322], ["C", 0.1667, 0.1667, 0.2322], ["C", 0.3333, 0.5, 0.2322], ["C", 0.5, 0.8333, 0.2322], ["C", 0.5, 0.3333, 0.2322], ["C", 0.6667, 0.6667, 0.2322], ["C", 0.8333, 0.0, 0.2322], ["C", 0.6667, 0.1667, 0.2322], ["C", 0.8333, 0.5, 0.2322], ["C", 0.0, 0.8333, 0.2322], ["C", 0.0, 0.3333, 0.2322], ["H", 0.1667, 0.6667, 0.2554], ["H", 0.3333, 0.0, 0.2554], ["H", 0.1667, 0.1667, 0.2554], ["H", 0.3333, 0.5, 0.2554], ["H", 0.5, 0.8333, 0.2554], ["H", 0.5, 0.3333, 0.2554], ["H", 0.6667, 0.6667, 0.2554], ["H", 0.8333, 0.0, 0.2554], ["H", 0.6667, 0.1667, 0.2554], ["H", 0.8333, 0.5, 0.2554], ["H", 0.0, 0.8333, 0.2554], ["H", 0.0, 0.3333, 0.2554], ["Si", 0.3445, 0.5046, 0.9519], ["Si", 0.0142, 0.0295, 0.7639], ["O", 0.4918, 0.4174, 0.7424], ["O", 0.4596, 0.3291, 0.6865], ["Si", 0.7589, 0.7527, 0.94], ["Si", 0.1838, 0.587, 0.7094], ["O", 0.4192, 0.598, 0.8664], ["O", 0.6445, 0.8036, 0.7167], ["O", 0.4562, 0.9209, 0.8981], ["Si", 0.4911, 0.2964, 0.7199], ["O", 0.4577, 0.2958, 0.9158], ["Si", 0.4804, 0.0264, 0.8691], ["O", 0.652, 0.1277, 0.8672], ["O", 0.8975, 0.3578, 0.9192], ["O", 0.7196, 0.749, 0.8255], ["O", 0.1571, 0.7194, 0.712], ["O", 0.9825, 0.7253, 0.8293], ["O", 0.3358, 0.6444, 0.9649], ["Si", 0.4519, 0.4473, 0.6662], ["O", 0.8273, 0.1828, 0.9645], ["Mg", 0.61, 0.6227, 0.8725], ["O", 0.0037, 0.6654, 0.7714], ["O", 0.1681, 0.0983, 0.9215], ["O", 0.983, 0.3095, 0.7789], ["O", 0.7523, 0.5824, 0.7865], ["O", 0.8671, 0.3053, 0.6852], ["O", 0.2099, 0.9724, 0.8303], ["O", 0.4661, 0.8014, 0.6744], ["O", 0.9809, 0.4935, 0.8141], ["Si", 0.4835, 0.0017, 0.9292], ["O", 0.1352, 0.3512, 0.6285], ["O", 0.8216, 0.6383, 0.6287], ["O", 0.1828, 0.8689, 0.6315], ["O", 0.1405, 0.9867, 0.7638], ["O", 0.4152, 0.1344, 0.8722], ["Si", 0.3329, 0.1645, 0.9327], ["O", 0.6319, 0.1512, 0.9247], ["O", 0.0969, 0.4382, 0.7288], ["O", 0.1062, 0.834, 0.8819], ["O", 0.6679, 0.6758, 0.9128], ["Si", 0.008, 0.0588, 0.9319], ["O", 0.8941, 0.9352, 0.7399], ["O", 0.9358, 0.0992, 0.6763], ["Si", 0.3139, 0.9205, 0.8152], ["O", 0.2951, 0.4246, 0.67], ["O", 0.3024, 0.3132, 0.8753], ["Si", 0.8759, 0.3543, 0.7946], ["O", 0.3851, 0.0029, 0.673], ["O", 0.353, 0.624, 0.7154], ["O", 0.0093, 0.0642, 0.967], ["O", 0.9202, 0.2542, 0.8645], ["Si", 0.3064, 0.4651, 0.8845], ["Si", 0.046, 0.6607, 0.8053], ["Mg", 0.7344, 0.7259, 0.6559], ["O", 0.1359, 0.8121, 0.9626], ["O", 0.3821, 0.1407, 0.7342], ["Mg", 0.9794, 0.7247, 0.7083], ["O", 0.2731, 0.439, 0.7677], ["O", 0.5016, 0.4757, 0.6319], ["O", 0.3394, 0.0163, 0.9299], ["O", 0.3581, 0.4953, 0.9188], ["Si", 0.8294, 0.1602, 0.6667], ["O", 0.4858, 0.5083, 0.9668], ["O", 0.3832, 0.0156, 0.7858], ["Si", 0.8389, 0.5556, 0.7594], ["O", 0.8358, 0.1778, 0.6314], ["O", 0.7694, 0.0038, 0.8372], ["Si", 0.9969, 0.9931, 0.6662], ["O", 0.6734, 0.8234, 0.6304], ["O", 0.9067, 0.8314, 0.6795], ["O", 0.9345, 0.9896, 0.7955], ["O", 0.8124, 0.5091, 0.6754], ["O", 0.6876, 0.3496, 0.6288], ["O", 0.1409, 0.4317, 0.8904], ["Si", 0.2694, 0.0153, 0.6524], ["Si", 0.8277, 0.4948, 0.6411], ["O", 0.8126, 0.668, 0.9632], ["Si", 0.3141, 0.0937, 0.7669], ["Si", 0.6555, 0.6483, 0.7965], ["Si", 0.1091, 0.3485, 0.7557], ["O", 0.3419, 0.1957, 0.9667], ["O", 0.1961, 0.3634, 0.9654], ["Si", 0.8519, 0.9227, 0.8263], ["O", 0.165, 0.0443, 0.6735], ["O", 0.5039, 0.98, 0.6285], ["Si", 0.7448, 0.7844, 0.7407], ["O", 0.7976, 0.6653, 0.7349], ["O", 0.9744, 0.5046, 0.6285], ["O", 0.5885, 0.4335, 0.8664], ["O", 0.2211, 0.7512, 0.8066], ["O", 0.4952, 0.9611, 0.963], ["O", 0.1366, 0.5312, 0.6753], ["O", 0.694, 0.8285, 0.9633], ["Si", 0.5003, 0.7119, 0.698], ["O", 0.4306, 0.9359, 0.8393], ["O", 0.9636, 0.9366, 0.8512], ["Si", 0.7708, 0.2651, 0.9424], ["Si", 0.4009, 0.4033, 0.7732], ["Si", 0.7783, 0.1542, 0.8455], ["Si", 0.8021, 0.395, 0.7017], ["Si", 0.2129, 0.4885, 0.6507], ["O", 0.6414, 0.297, 0.7141], ["Si", 0.5043, 0.9588, 0.6631], ["O", 0.891, 0.5133, 0.7259], ["O", 0.3427, 0.2392, 0.7838], ["O", 0.5572, 0.6106, 0.68], ["Si", 0.9817, 0.3021, 0.8967], ["O", 0.4935, 0.514, 0.7989], ["O", 0.9176, 0.8846, 0.9268], ["Mg", 0.1177, 0.86, 0.9221], ["O", 0.713, 0.3482, 0.9641], ["O", 0.3418, 0.1536, 0.63], ["O", 0.3111, 0.63, 0.6301], ["O", 0.7854, 0.3866, 0.7708], ["Si", 0.45, 0.3007, 0.8793], ["O", 0.0861, 0.1886, 0.7493], ["O", 0.6584, 0.7548, 0.7707], ["O", 0.7679, 0.2259, 0.8157], ["Si", 0.0697, 0.8662, 0.8507], ["O", 0.9895, 0.99, 0.6307], ["O", 0.9629, 0.1586, 0.9143], ["O", 0.6632, 0.0594, 0.6759]]}, "definitions": "The barrier for holes is the channel's valence edge less the insulator's, and that for electrons is the insulator's conduction edge less the channel's. By our own rule, the glass's valence edge passes over one filled level for every 20 anions, which in oxides usually puts it 0.2 to 0.7 eV under the highest, and with nitrogen can put it further. Its conduction edge passes over up to as many empty levels that are spread over fewer than ten atoms.", "run_times": ["r²SCAN and HSE06 on the channel's crystal (8 atoms): 8 s on 16 vCPUs (Intel Xeon).", "melt, quench and vibrations of the glass with PET-MAD, 6 runs (116 atoms): 1,085 to 1,237 s each on 4 vCPUs (Intel Xeon).", "r²SCAN relaxation of the glass in the DFT code, 6 runs (116 atoms): 180 to 485 s each on 16 vCPUs (AMD EPYC, Intel Xeon).", "levels of the glass in the DFT code, once with HSE06 and twice with dielectric-dependent PBE0, 6 runs (116 atoms): 208 to 313 s each on 16 vCPUs (AMD EPYC).", "melt and quench of the insulator on the channel with PET-MAD, 10 runs (290 atoms): 781 to 7,022 s each on 16 vCPUs (AMD EPYC, Intel Xeon).", "r²SCAN relaxation of the stack in the DFT code, 10 runs (386 atoms): 155 to 644 s each on 16 vCPUs (AMD EPYC, Intel Xeon)."]}